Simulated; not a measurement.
{"formula": "CaPd3Sb2", "space_group": "C2/m", "property": "orbital make-up of the electronic states", "method": {"name": "r²SCAN, with Löwdin's projections of the states", "program": "our DFT code", "known_error": "In our tests on 61 crystals, our DFT code and VASP agreed within 0.05 eV on a centre and 1 point on a share nine times in ten, but another choice of orbitals often changes a share by 10 to 60% of itself, and typically moves a centre by 0.1 eV, or by 0.3 for an early metal's d and 0.7 for a metal's p."}, "notes": ["Our DFT code projects the states on free atoms' orbitals, made orthogonal by Löwdin's method, and our own script averages over energy, so counts and shares are approximate.", "A shell's centre is the mean energy of the middle 80% of its filled states, over all its element's atoms, and its marks are the means around their 10% and 90% points. Its count includes its share of the bonds, so a formally empty shell has one too.", "Energies are from the Fermi level, and states are counted down to −12 eV, or −17 for Sb 5s and Sb 5p. A shell may have gaps between its marks, so its centre is a mean and needn't be a level. Weight in a distant band can pull a mark far out, and the centre too.", "Densities of states are of both spins, and are converged to about 5%, except beside narrow peaks and in dips. Those at the Fermi level are averaged over about 0.1 eV, so beside a steep edge they take in its tail.", "The rest of the states lies in shells that aren't named, such as most elements' outer s, or in no orbital, as between the atoms. Most metals' empty p shells aren't projected on, so their neighbours' counts and shares take in part of that weight.", "The empty d shell of Ca is projected on for the shares, and not for the counts.", "The d shell of Ca is wide enough to take in part of the neighbours' states, so its weight at the Fermi level can be too high.", "These states are calculated without spin–orbit coupling, which would split Sb 5p."], "caution": "The crystal's structure or ground state is in some doubt; see the notes after the results.", "values": {"filled_shells": {"Pd 4d": {"electrons_per_atom": 9.4, "centre_eV": -3.13, "lower_mark_eV": -4.9, "upper_mark_eV": -1.6}, "Sb 5s": {"electrons_per_atom": 1.6, "centre_eV": -9.91, "lower_mark_eV": -11.1, "upper_mark_eV": -3.8}, "Sb 5p": {"electrons_per_atom": 3.6, "centre_eV": -3.62, "lower_mark_eV": -5.7, "upper_mark_eV": -0.6}}, "states_at_the_fermi_level_per_eV_per_atom": 0.41, "mean_states_per_eV_per_atom_in_ranges_from_the_fermi_level": {"−1.5 to 0 eV": 0.52, "−0.3 to 0 eV": 0.43, "0 to 0.3 eV": 0.42, "0 to 1.5 eV": 0.33}, "shares_at_the_fermi_level_percent": {"Sb 5p": 40, "Pd 4d": 35, "Ca 3d": 10, "Sb 5s": 4, "the rest": 11}, "states_at_the_fermi_level_per_eV_per_atom_of_its_element": {"Ca 3d": 0.25, "Pd 4d": 0.29, "Sb 5s": 0.046, "Sb 5p": 0.49}}, "structure": {"cell": {"a": 16.342, "b": 4.531, "c": 6.746, "beta": 104.02}, "sites": [["Ca", "4i", 0.1196, 0, 0.1597], ["Pd", "4i", 0.0701, 0, 0.6746], ["Pd", "4i", 0.3061, 0, 0.0924], ["Pd", "4i", 0.3617, 0, 0.5087], ["Sb", "4i", 0.232, 0, 0.6986], ["Sb", "4i", 0.4849, 0, 0.2218]], "relaxed_in": "r²SCAN", "starting_structure": "a calculated one from the Alexandria database"}, "ground_state": {"method": "r²SCAN", "program": "our DFT code", "energy_above_hull_meV_per_atom": 38, "magnetic_order": "none"}, "notes_on_the_results": {"notes": ["Within 1.5 eV of the Fermi level the density of states, per eV and atom and averaged over about 0.1 eV, is highest (0.66) at the lower end of that range. Within 1.5 eV of the Fermi level it is lowest (0.24) at the upper end of that range.", "The remaining notes are on the crystal's structure and ground state.", "The crystal lies 38 meV per atom above another structure of this formula, one from Alexandria in space group C2/m too but with its atoms arranged differently."]}, "run_times": {"this_property": ["Our DFT code, r²SCAN single point with density of states, 2 runs (12 atoms, 384 k-points, 2,250-point k-mesh for the density of states): 72 s to 2.9 min each on 16 vCPUs.", "Of these, the runs added for the analysis of the shells (methods run: r²SCAN) used 46 vCPU-minutes.", "Of these, the runs added for the analysis of the Fermi level (methods run: r²SCAN) used 19 vCPU-minutes.", "A calculation may also rest on runs that weren't added for it."]}}